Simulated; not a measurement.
{"formula": "CaMnO2", "space_group": "P2_1/m", "property": "relaxed structure and formation energy", "method": {"name": "r²SCAN+U (U = 1.7 eV on Mn)", "program": "dft", "known_error": "On oxides and halides with a U in our tests, it missed measured formation enthalpies by 0.03 eV per atom and volumes by 1% on average. Its competing phases and elements may have used any of our builds. Put on one zero, their energies agreed within 0.13 meV per atom in nine of ten, but about one magnetic run in fifty ended in another state."}, "notes": ["A learned potential took the relaxation's first steps, and DFT finished it. No distortion of lower symmetry was looked for, except any that an order of spins or orbitals brings, so the crystal may be unstable against one.", "The hull is built from a list of measured and predicted phases of these elements, in the same method. Most of those were relaxed by a learned potential and then loosely by DFT, which in a few left the potential's cell as it was.", "The energies of the metals with a U, and of O₂, F₂ and Cl₂, each have a shift that is fitted to measured formation enthalpies.", "A label such as Ca1 counts that element's sites, in the structure's order.", "The formation energy is relative to fcc Ca, Mn's fitted energy and O₂'s fitted energy.", "Its gap is called direct or indirect in the zone of the magnetic cell, which is twice as large as the crystal's primitive cell and folds its bands.", "In our tests on oxides of divalent Mn or Ni, the gap in r²SCAN with a U was mostly too narrow, by up to 1.8 eV.", "r²SCAN+U can choose the wrong magnetic order, or give one to a crystal that really has none."], "structure": {"cell": {"a": 7.972, "b": 3.284, "c": 8.003, "beta": 109.94}, "sites": [["Ca", "2e", 0.0648, 0.25, 0.1868], ["Ca", "2e", 0.8017, 0.25, 0.4297], ["Mn", "2e", 0.3197, 0.25, 0.9443], ["Mn", "2e", 0.5633, 0.25, 0.6886], ["O", "2e", 0.0678, 0.25, 0.6932], ["O", "2e", 0.3255, 0.25, 0.4388], ["O", "2e", 0.5536, 0.25, 0.1794], ["O", "2e", 0.8005, 0.25, 0.936]], "relaxed_in": "r²SCAN+U (U = 1.7 eV on Mn)", "before_relaxation": {"source": "a calculated one from the Materials Project", "space_group": "P2_1/m", "cell": {"a": 8.051, "b": 3.323, "c": 8.099, "beta": 109.61}, "sites": [["Ca", "2e", 0.0651, 0.25, 0.1868], ["Ca", "2e", 0.802, 0.25, 0.4306], ["Mn", "2e", 0.318, 0.25, 0.9419], ["Mn", "2e", 0.5631, 0.25, 0.6891], ["O", "2e", 0.0669, 0.25, 0.6919], ["O", "2e", 0.3249, 0.25, 0.4373], ["O", "2e", 0.5544, 0.25, 0.1804], ["O", "2e", 0.8018, 0.25, 0.9377]]}}, "values": {"formation_energy_eV_per_atom": -2.608, "energy_above_hull_meV_per_atom": 23, "band_gap_eV": 2.88, "gap_is_direct": false, "least_direct_gap_eV": 3.21, "density_g_per_cm3": 4.28, "volume_Å3_per_atom": 12.31, "magnetic_order": "antiferromagnetic", "kind_of_order_is_decided_in_this_method": true, "net_moment_μB_per_formula_unit": 0.0, "dimensions_of_bonding": 3, "is_polar": false, "nearest_neighbours_Å": {"Mn–O": 2.15, "Ca–O": 2.29}, "neighbours": {"Ca1 and Ca2": "6 O at 2.29 to 2.43 Å [CaO₆ octahedron]", "Mn1 and Mn2": "6 O at 2.15 to 2.32 Å [MnO₆ octahedron, angles 87 to 93°]", "O1": "1 Mn at 2.31 Å and 5 Ca (4 at 2.33 and 1 at 2.43 Å)", "O2 and O4": "3 Mn at 2.22 to 2.27 Å and 3 Ca at 2.35 to 2.36 Å", "O3": "5 Mn (1 at 2.15, 2 at 2.31 and 2 at 2.32 Å) and 1 Ca at 2.29 Å"}, "shortest_distances_of_other_pairs_Å": {"Mn–Mn": 3.16, "Ca–Mn": 3.19, "Ca–Ca": 3.26}, "lowest_mixture_of_other_formulas": [{"formula": "CaO", "space_group": "Fm-3m", "share_of_atoms": 0.5, "formation_energy_eV_per_atom": -3.293, "structure_is_from": "the Materials Project"}, {"formula": "MnO", "space_group": "Fm-3m", "share_of_atoms": 0.5, "formation_energy_eV_per_atom": -1.97, "structure_is_from": "the Materials Project"}], "energy_above_that_mixture_meV_per_atom": 23}, "notes_on_the_results": {"notes": ["Through its 6 O, each Ca shares edges with 7 Ca and 5 Mn, and corners with 2 Ca (Ca–O–Ca 179°) and 4 Mn. Through its 6 O, each Mn shares edges with 5 Ca and 7 Mn, and corners with 4 Ca and 2 Mn (Mn–O–Mn 178°).", "Another structure of this formula, one from the Materials Project in space group Pmmn, lies 4 meV per atom below the crystal, which counts as a tie, and has nearly the same volume.", "In its magnetic order, a distortion shifts atoms by up to 0.03 Å, which is averaged out in the structure that is given. Before that averaging, Mn1 has 6 O at 2.15 to 2.33 Å.", "Occupations of the d shells' natural orbitals, out of 1 for each spin, with U = 1.7 eV on Mn: Mn1, majority 1.00 × 3, 0.99 × 2 and minority 0.10, 0.09, 0.03 × 3; Mn2, majority 1.00 × 3, 0.99 × 2 and minority 0.10, 0.09, 0.03 × 3."]}, "run_times": {"relaxation_and_ground_state": ["The learned potential PET-OMat, first guess at the structure, which DFT may not use (16 atoms): 7 s on 4 vCPUs (Intel Xeon).", "r²SCAN+U single point, 11 runs (16 atoms, spin-polarised): from 12 s (60 k-points, light settings) to 22 s (48 k-points, light settings) on 4 vCPUs (AMD EPYC), summing to 3.2 min.", "r²SCAN+U single point, 22 runs (spin-polarised): from 8 s (32 atoms, 24 k-points, light settings) to 31 s (32 atoms, 90 k-points) on 16 vCPUs (AMD EPYC), summing to 4.9 min.", "r²SCAN+U relaxation, 3 runs (spin-polarised, 5 steps): from 11 s (16 atoms, 48 k-points) to 22 s (32 atoms, 24 k-points) on 16 vCPUs (AMD EPYC), summing to 46 s.", "r²SCAN+U single point with band energies, 2 runs (32 atoms, 90 k-points, spin-polarised): 35 s (bands at 14 k-points) and 93 s (bands at 125 k-points) on 16 vCPUs (AMD EPYC).", "Together these used 2.3 vCPU-hours."]}}